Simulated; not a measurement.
{"formula": "AgScPuS4", "space_group": "Imma", "property": "band gap", "method": {"name": "HSE06, without phonons or spin–orbit coupling", "program": "dft", "known_error": "We have no test on such magnets, and in our tests on four magnetic dioxides of actinides HSE06 missed the measured gap by 0.3 eV on average."}, "notes": ["Whether the gap is direct is judged in the zone of the magnetic cell, which is twice as large as the crystal's primitive cell and folds its bands.", "Spin–orbit coupling, which is left out, splits a partly filled f shell, and may change this gap markedly.", "The remaining notes are on the crystal's structure and ground state.", "A partly filled 5f shell has several states in r²SCAN, and a calculation can end in one that is up to 0.1 eV per atom above the lowest, with another gap and another ranking of the magnetic orders.", "r²SCAN puts the filled 5f levels of plutonium too high and the empty ones too low, so the real gap may be much wider than r²SCAN's.", "r²SCAN can choose the wrong magnetic order, or give one to a crystal that really has none."], "caution": "The crystal's structure or ground state is in some doubt; see the notes after the results.", "values": {"band_gap_eV": 1.34, "gap_type": "indirect", "least_direct_gap_eV": 1.46, "band_gap_with_spin_orbit_eV": null}, "structure": {"cell": {"a": 7.514, "b": 8.096, "c": 10.844}, "sites": [["Ag", "4e", 0, 0.25, 0.6444], ["Sc", "4c", 0.25, 0.25, 0.25], ["Pu", "4a", 0, 0, 0], ["S", "8h", 0, 0.0301, 0.2465], ["S", "8i", 0.2372, 0.25, 0.0118]], "relaxed_in": "r²SCAN", "starting_structure": "a calculated one from the Alexandria database"}, "ground_state": {"method": "r²SCAN", "program": "dft", "energy_above_hull_meV_per_atom": 0, "band_gap_eV": 0.5, "band_gap_with_spin_orbit_eV": 0.46, "magnetic_order": "antiferromagnetic", "kind_of_order_is_decided_in_this_method": false}, "notes_on_the_results": {"notes": ["HSE06 with spin–orbit coupling isn't set up here for magnets. The change that the coupling makes in r²SCAN would leave a gap of 1.31 eV, but what it does to this partly filled shell there needn't hold in HSE06.", "The remaining notes are on the crystal's structure and ground state.", "The ground state's moments on plutonium are the spins alone, without the orbital moments that spin–orbit coupling brings. The real moments on plutonium, and their order, may be quite different, or they may vanish.", "The magnetic order is undecided, since the lowest states are too close to rank with confidence.", "The gap depends on the order: in r²SCAN and on the same k-points, another state, with a net moment of 4.0 μB per formula unit, has a gap that is 0.11 eV narrower.", "The ground state's band edges weren't searched for again with spin–orbit coupling, so its gap with that may be too wide."]}, "run_times": {"this_property": ["HSE06 single point with band energies, 2 runs (28 atoms, 15 k-points, bands at 6 k-points, spin-polarised): 18 to 19 min each on 32 vCPUs (Intel Xeon).", "PBEsol+U single point, 2 runs (28 atoms, 4 k-points, spin-polarised): 34 s to 8.0 min each on 4 vCPUs (Intel Xeon).", "PBEsol+U search for the lowest filling of the orbitals (28 atoms, 4 k-points, spin-polarised, light settings): 21 min on 4 vCPUs (Intel Xeon).", "Together these used 22 vCPU-hours."]}}